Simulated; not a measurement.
{"subject": "Segregation of Si in place of Ir to the metastable form of the coincidence interface of IrAl(110) with O-terminated α-quartz SiO2(0001)", "series": ["Guests in place of Ir at the metastable form of the coincidence interface of IrAl(110) with O-terminated α-quartz SiO2(0001), in which the guest changes", "Si in place of Ir at the interfaces of IrAl (CsCl type), in which the other material or the faces that meet changes"], "method": "Plane-wave PAW r²SCAN, at a cutoff of 570 eV, with no spin–orbit coupling, zero-point energy or entropy. The periodic cell has 228 sites and one guest for every 1.27 nm² of the interface, 8.5 Å from its images. Its size is fixed, and its second interface, whose atoms are held, is 12.9 Å away across the IrAl. The learned potential PET-MAD proposed forms at the interface from 61 starts. r²SCAN relaxed 4 of those forms, mostly the likeliest to be lowest. The perfect crystal, in a cell of 128 sites, was searched likewise. Throughout, the perfect crystal included, the guest replaces one Ir atom. It may prefer another sort of site, which isn't compared here. A guest beside a vacancy wasn't tried, and a large one may lie lower there. Nor was it tried on the sites of the SiO2 or inside that, where it may lie lower. Relaxations ran to 0.015 eV/Å, looser than the program's default, on 3 k-points with a Gaussian smearing of 0.25 eV. Each energy is a single point on 19 k-points, at a smearing of 0.15 eV, with a search for lower electronic states, extrapolated to no smearing. In those the program solves a few k-points and interpolates to the rest, which isn't its default, and the search's trials take a coarser mesh. The other cells' meshes are about as dense. The other methods are such single points on r²SCAN's lowest structures, scaled to their own volume of IrAl: PBEsol (510 eV, lengths × 0.9984) and RPBE (510 eV, lengths × 1.0128). Neighbours are an element's atoms up to 1.25 times as far as its nearest. A segregation energy is a form's energy less that of the guest's lowest form in the perfect crystal, so a negative one means that the interface binds it. Whether the guest would dissolve or precipitate isn't tested.", "known_errors": "In our tests on 6 cases at interfaces, twice the area moved the lowest segregation energy by 0.04 eV on average (8% of the mean size, and at most 0.11 eV), and the change in the work of separation by 0.07 eV on average (8% of the mean size, and at most 0.18 eV). Harder searches on other potentials found a form over 0.05 eV lower, in the bulk or at the interface, in none of 20 random cases, and on the faces in 4 of 20. None of those tests had a compound wire or SiO2. Perfect IrAl is barely stable against vacancies, and in r²SCAN slightly unstable. ", "lab_check": "Too few measurements could be compared to pass or fail our segregation energies at interfaces. Against the only one, a loosely measured enthalpy at Al's interface with Al₂O₃, r²SCAN bound the guest too weakly, by 57% of the measured size.", "clean_interface": {"method": "r²SCAN", "surface_cells_of_wire_and_partner": [10, 6], "angle_between_their_shortest_lattice_vectors_deg": 0.0, "wire_strain_percent": 0, "partner_principal_strains_percent": [1.4, -0.6], "wire_thickness_A": 12.9, "partner_thickness_A": 11.5, "wire_atoms_in_a_full_layer": 20, "wire_atoms_added_at_the_interface": 6, "wires_outer_layers": [{"atoms": 6, "spacing_from_the_partners_first_layer_A": 0.52}, {"atoms": 20, "spacing_from_the_partners_first_layer_A": 2.44}], "pairs_across_the_interface": {"Al-O": {"shortest_A": 1.7, "within_2.24_A": {"pairs_per_nm2": 13.4, "mean_A": 1.83}}, "Al-Si": {"shortest_A": 3.05}, "Ir-O": {"shortest_A": 2.27, "within_2.48_A": {"pairs_per_nm2": 0.8, "mean_A": 2.27}}, "Ir-Si": {"shortest_A": 3.68}}, "work_of_separation_J_m2": 6.34, "parted_face": "The faces keep the interface's own arrangement or number of atoms, so they aren't both perfect.", "work_of_adhesion_against_a_perfect_face_J_m2": 5.12, "work_of_parting_one_layer_within_the_wire_J_m2": 3.81, "bonds_that_the_partners_bare_face_formed_A": {"O-O": [1.61, 1.61, 1.61, 1.61, 1.62, 1.62]}, "partner": "Every layer of it has distorted, by 0.19 to 0.88 Å.", "found_by": "learned potentials' searches over translations and the number of the wire's formula units, with the lowest forms relaxed in r²SCAN. The orientation and termination were chosen, and the interface was kept sharp.", "antisites": "The clean interface already has Ir on sites of the crystal's Al (1.3 to 1.4 Å from the plane). Sites here are named by their atoms in the clean cell. So a guest or vacancy in such an atom's place is really on the other sublattice, and its binding includes that antisite's removal, while the other element in its place restores the crystal's order."}, "doubts": ["Some of these results are doubtful; see the notes after them."], "in_the_perfect_crystal": [{"form": "in place of Ir", "r²SCAN": {"site_without_the_guest": {"neighbours": "8 Al at a mean 2.59 Å and 6 Ir at a mean 2.99 Å", "Voronoi_volume_A3": 13.4}, "guest_to_neighbours_A": {"Al": [2.61, 2.61, 2.61, 2.61, 2.61, 2.61, 2.61, 2.61], "Ir": [2.97, 2.97, 2.98, 2.98, 2.98, 2.99]}, "guest_Voronoi_volume_A3": 13.6, "largest_move_of_the_host_A": 0.02, "guest_Bader_charge_e": -0.89}}], "at_the_interface": [{"form": "in place of Ir, 1.4 Å from the plane (the roomiest site)", "such_places_per_nm2": 0.79, "r²SCAN": {"site_without_the_guest": {"neighbours": "6 Ir at a mean 2.69 Å and 5 Al at a mean 2.94 Å", "Voronoi_volume_A3": 17.8}, "guest_to_neighbours_A": {"Ir": [2.47, 2.48, 2.52, 2.53, 2.54, 2.58], "Al": [2.94, 2.98, 2.98, 3.07, 3.27]}, "guest_Voronoi_volume_A3": 16.9, "largest_move_of_the_host_A": 0.21, "guest_Bader_charge_e": 0.89, "segregation_energy_eV": -6.2}}, {"form": "in place of Ir, 1.3 Å from the plane", "such_places_per_nm2": 0.79, "r²SCAN": {"site_without_the_guest": {"neighbours": "1 O at a mean 2.27 Å, 5 Al at a mean 2.98 Å and 6 Ir at a mean 2.72 Å", "Voronoi_volume_A3": 15.5}, "guest_off_that_site_A": 0.32, "guest_to_neighbours_A": {"Ir": [2.47, 2.47, 2.55, 2.57, 2.6, 2.6], "O": [2.75], "Al": [2.86, 2.97, 2.97, 3.04, 3.2]}, "guest_Voronoi_volume_A3": 14.9, "largest_move_of_the_host_A": 0.19, "guest_Bader_charge_e": 1.01, "segregation_energy_eV": -5.87}}, {"form": "in place of Ir, 1.3 Å from the plane", "such_places_per_nm2": 0.79, "r²SCAN": {"site_without_the_guest": {"neighbours": "5 Al at a mean 2.81 Å, 6 Ir at a mean 2.73 Å and 3 O at a mean 3.49 Å", "Voronoi_volume_A3": 15.0}, "guest_off_that_site_A": 0.37, "guest_to_neighbours_A": {"Ir": [2.46, 2.49, 2.52, 2.53, 2.54, 2.56], "Al": [2.92, 2.93, 3.03, 3.1, 3.16, 3.23], "O": [3.34, 3.98, 4.02]}, "guest_Voronoi_volume_A3": 15.1, "largest_move_of_the_host_A": 0.58, "guest_Bader_charge_e": 0.95, "segregation_energy_eV": -5.67}}, {"form": "in place of Ir, 1.7 Å from the plane (the tightest site)", "such_places_per_nm2": 0.79, "r²SCAN": {"site_without_the_guest": {"neighbours": "6 Al at a mean 2.54 Å, 5 Ir at a mean 2.91 Å and 3 O at a mean 3.63 Å", "Voronoi_volume_A3": 14.6}, "guest_off_that_site_A": 0.4, "guest_to_neighbours_A": {"Ir": [2.27, 2.39, 2.58], "Al": [2.48, 2.53, 2.55, 2.72, 2.94]}, "guest_Voronoi_volume_A3": 15.6, "largest_move_of_the_host_A": 0.69, "guest_Bader_charge_e": 0.65, "segregation_energy_eV": -3.04}}], "lowest_form": {"segregation_energy_eV": {"r²SCAN": -6.2, "PBEsol": -5.7, "RPBE": -5.41}, "agreement": "The methods agree on the sign. In r²SCAN, PBEsol and RPBE the interface binds the guest. They span 0.79 eV, or 13% of the largest."}, "cohesion": {"method": "The cell is parted between its two materials by 13 Å of vacuum, with a dipole correction, and relaxed. The change in the work of separation is the guest's energy on the faces less that in its lowest form at the interface (Rice and Wang's measure), so a positive one strengthens it and a negative one embrittles it. This is ideal brittle parting, with no plasticity, and it matters only as far as the guest gathers there. r²SCAN relaxed 7 of the potential's forms on the faces. The two materials stay joined at the cell's second interface.", "lab_check": "This sort missed its lab check, of the sign of a guest's effect on adhesion. With the guest in the lowest form that counted on either face, r²SCAN (in some cases r²SCAN+rVV10) had the right sign in 12 of 13 cases where it lowers a measured adhesion, and in 6 of 11 where it raises one (3 of 11 before we found values on oxides' faces unsound, and stopped counting them). With the guest kept on the wire's face those were 9 of 13 and 9 of 11. Most of the measurements are loose, and a bare face can be far more reactive than a real one.", "doubts": ["The bare oxygen-rich face is far more reactive than a real one, and the lowest way of pairing its oxygens wasn't searched for.", "Some of these results are doubtful; see the notes after them."], "with_the_guest_on_the_face_of_the_wire": {"form": "in place of Ir, 0.7 Å beneath the outermost plane of the face of IrAl, though open to the vacuum", "r²SCAN": {"site_without_the_guest": {"neighbours": "3 Ir at a mean 2.56 Å and 3 Al at a mean 2.57 Å"}, "guest_to_neighbours_A": {"Ir": [2.35, 2.4, 2.43], "Al": [2.55, 2.56, 2.63]}, "largest_move_of_the_host_A": 0.27, "guest_Bader_charge_e": 0.96, "change_in_work_function_eV": -0.13}}, "with_the_guest_on_the_face_of_the_other_material": "No value is given. That parting may be the easier one.", "notes_on_the_results": {"doubts": ["Relaxed again without the guest, the host of the form on the IrAl ends in another form, 0.20 eV below the clean parted cell in r²SCAN. The guest's energies there count from that host. If it takes that form only once the guest has gone, they're too high by as much.", "In r²SCAN, on the faces, the cell without the guest is magnetic, which may be an artefact.", "The clean IrAl parts more easily within itself, so this isn't where the joint would break, and its own atoms may also gain by staying on the other face.", "So its faces are metastable, and the value of a guest that disturbs them is unsure by up to about 3.0 eV."]}}, "structure": {"about": "The lowest form at the interface, relaxed in r²SCAN, in Å, from the guest outwards. The interface is normal to z.", "cell": [[0.0, 8.467, 0.0], [-14.968, 0.0, 0.0], [-0.596, -0.987, 24.381]], "atoms": "Si 0.00 0.00 0.00; Ir 1.40 2.03 0.01; Ir -1.57 1.92 -0.03; Ir -1.56 -1.97 0.17; Ir 1.38 -2.12 -0.05; Ir 1.39 -0.06 -2.12; Ir -1.55 -0.08 -2.06; Al -0.09 2.09 -2.07; Al 2.89 -0.21 0.69; Al -0.13 -2.20 -2.01; Al 0.30 -2.22 2.09; Al -3.17 0.01 0.84; O 2.75 0.30 2.51; O 0.91 -1.38 3.45; O -2.91 0.66 2.58; Al 2.87 2.06 -2.04; Al -0.22 4.04 0.62; Al -0.10 -0.07 -4.14; Al 2.99 2.04 2.04; Al 2.90 -2.17 -2.09; Al -3.10 2.04 -1.98; Al -3.06 -2.15 -1.97; Si 1.96 -0.25 3.86; Al -2.92 2.60 2.30; O 0.06 -3.97 2.48; O 1.18 1.02 4.47; Ir 4.31 1.97 -0.05; O -1.68 2.82 3.52; Ir 4.35 -0.06 -2.13; Ir 4.39 -2.09 -0.06; Ir 1.40 2.05 -4.20; Ir 1.40 4.18 -2.08; Ir -1.59 2.04 -4.17; Ir 1.40 -2.18 -4.20; Ir -1.59 4.18 -2.08; Ir -1.59 -2.18 -4.17; Ir -4.54 -2.07 0.04; Ir -4.59 -0.05 -2.05; Ir -4.64 2.02 0.14; Si -3.14 -0.23 3.96; Al 2.90 -0.06 -4.19; Al -3.10 -0.06 -4.10; Ir -2.94 4.20 0.36; Al 2.94 -4.22 0.09; Al -3.67 -2.85 2.27; O -1.86 -0.65 4.90; O -3.80 -1.61 3.48; Si -0.63 3.94 3.89; O -1.35 -3.18 4.48; O 3.56 2.94 3.37; O 3.09 -0.73 4.91; Al 5.87 -0.01 0.09; Al -0.09 4.17 -4.15; O 0.50 3.47 4.95; Si 1.06 2.11 5.65; Si -1.41 -2.04 5.62; Al -6.20 -0.24 0.74; O -4.06 0.78 4.84; Ir 4.39 2.06 -4.19; Ir 4.42 4.18 -2.07; Ir 1.40 -0.08 -6.28; Ir -1.60 -0.06 -6.25; Ir 4.39 -2.20 -4.21; Ir -4.55 4.18 -2.04; Ir -4.58 2.06 -4.15; Al 2.89 4.16 -4.15; Ir -4.57 -2.19 -4.15; Al 5.88 2.05 -2.07; O 0.03 -1.84 6.31; Al 5.88 -2.15 -2.08; O -4.07 4.10 3.18; Al -3.07 4.17 -4.13; Al -0.09 2.06 -6.31; O 3.90 -3.14 4.37; Al 5.92 -2.34 1.97; Al -0.10 -2.19 -6.32; Al -6.06 2.06 -2.00; Al -6.05 -2.16 -2.02; Al -6.35 1.99 2.08; O 0.03 1.60 6.79; Si 3.65 -2.10 5.57; O -6.61 0.26 2.57; Ir 5.84 4.12 0.33; O 2.51 2.34 6.32; Al 5.89 -0.06 -4.14; O 6.30 -1.30 3.27; Si 4.66 4.01 3.81; Al 2.89 2.05 -6.32; Al 2.91 -2.18 -6.32; Al -3.09 2.06 -6.30; Al -3.07 -2.18 -6.27; Al -6.06 -0.06 -4.12; O 5.59 -3.99 2.55; O -2.55 2.09 6.59; Al -6.06 -4.20 0.12; Si -4.04 1.86 6.04; O 2.54 -2.67 6.59; O -2.46 -2.53 6.77; Ir 7.35 -2.14 -0.07; Ir 4.39 -0.06 -6.28; Ir 7.39 2.03 -0.03; Ir 1.40 4.17 -6.28; Ir -1.58 4.16 -6.25; Ir 7.40 -0.05 -2.09; Ir -4.57 -0.06 -6.22; O -6.33 2.87 3.53; Si 1.14 -2.40 7.35; Si -5.32 3.88 4.23; O 6.48 1.09 4.31; Si -1.35 1.79 7.61; O -4.63 3.28 5.56; Si 7.32 -0.20 3.80; O -6.10 -3.23 4.60; O 5.66 3.49 4.96; O 5.02 -1.82 6.37; Al 5.90 4.17 -4.15; Al -0.11 -0.06 -8.34; Si 3.66 1.75 7.30; O 5.05 1.50 6.53; O -4.95 -1.84 6.52; Al -6.08 4.17 -4.10; O -6.76 -0.72 5.03; O 3.23 0.32 7.92; Si 6.20 2.09 5.55; O -1.70 0.45 8.44; Ir 7.35 4.18 -2.04; Ir 4.40 4.15 -6.28; O 1.30 -1.31 8.53; Ir 1.42 2.04 -8.37; Ir 7.40 2.05 -4.17; Ir -1.60 2.08 -8.35; Ir 7.40 -2.19 -4.17; Ir -4.59 4.17 -6.23; Si -6.32 -2.10 5.73; Ir -1.58 -2.20 -8.37; Ir 1.40 -2.20 -8.40; Si -3.85 -2.34 7.57; Al 5.90 2.05 -6.30; O 0.68 -3.81 7.99; O -5.03 1.34 7.21; Al 5.88 -2.18 -6.30; Al -3.07 -0.08 -8.41; Al 2.90 -0.09 -8.48; Al -6.08 2.05 -6.27; Al -6.08 -2.18 -6.28; O -1.24 3.02 8.65; Al -0.07 4.13 -8.46; Si 2.31 -0.21 9.14; O -3.71 -1.22 8.71; Ir 7.39 -0.07 -6.24; Ir 4.39 2.03 -8.40; Ir 4.39 -2.18 -8.37; Ir -4.57 -2.17 -8.31; Ir -4.59 2.04 -8.36; O 3.85 2.79 8.53; Al -3.10 4.18 -8.32; Al 2.93 4.16 -8.42; Si -2.77 -0.17 9.48; Si 6.06 -2.39 7.46; O 1.52 1.03 9.75; O -7.41 2.33 6.40; O -4.34 -3.70 8.31; Si -6.50 1.84 7.64; Si -0.18 -4.37 9.23; Al 5.91 -0.09 -8.38; Al -6.08 -0.06 -8.33; O -7.45 -2.57 6.79; O -0.98 -3.14 9.90; Ir 1.25 0.13 -10.35; Ir -1.53 0.13 -10.34; O 5.61 -3.84 8.01; Ir 7.40 4.17 -6.24; O 6.12 -1.40 8.74; Al -0.07 -2.31 -10.52; O -3.75 0.96 10.11; O 3.18 -0.87 10.31; O 0.75 3.41 10.34; O -2.03 -0.91 10.69; O 3.72 -3.36 9.80; O -7.21 0.58 8.33; Al 5.91 4.17 -8.37; Al -6.07 4.15 -8.35; Si 0.91 1.92 10.95; O -6.34 3.06 8.70; Si 4.69 -4.47 9.17; Al -3.18 2.04 -10.59; Al 2.93 1.96 -10.71; Ir 7.39 2.05 -8.33; Ir -4.65 0.05 -10.33; Ir 4.50 -0.01 -10.40; Ir 1.51 4.23 -10.41; Ir -1.73 4.32 -10.34; Al 2.84 -2.08 -10.78; Ir 7.39 -2.19 -8.35; O -0.47 1.29 11.43; Si -1.61 -2.39 11.17; Al -0.46 2.24 -11.33; Si -5.35 -4.34 9.39; Si 6.91 -0.19 9.44; Si 3.39 -2.32 11.00; O 5.90 0.82 10.17; Al -3.35 -1.99 -11.29; O -4.47 3.41 10.55; O 0.01 -1.23 -11.94; Ir -4.55 4.41 -10.31; Si -4.02 2.05 11.24; Ir 4.52 4.41 -10.36; Al 5.85 2.09 -10.56; O 5.63 3.43 10.37; Al -6.11 -2.15 -10.47; O -6.31 -3.24 10.08; O 2.15 -2.82 11.86; O -2.84 -3.22 11.76; O -2.18 2.98 -12.04; O -7.02 -0.75 10.56; O 2.46 2.99 -12.10; Ir 7.48 0.16 -10.34; Si 5.84 2.07 11.20; Al 6.13 -2.10 -11.12; Al -6.13 2.21 -11.13; O 4.65 -2.14 12.04; O -4.55 2.58 -12.01; Si -6.55 -2.13 11.23; O -5.19 -1.98 12.11; Ir 7.42 4.28 -10.33; O 5.25 2.81 -12.10; O -7.07 -1.61 -12.01; O -7.75 2.16 12.08"}, "notes_on_the_results": {"doubts": ["The clean interface is only metastable. ", "In r²SCAN, at the interface, the cell without the guest is magnetic, which may be an artefact."]}, "run_times": ["relaxations with the learned potential PET-MAD, which propose the guest's sites, 3 runs (128 to 228 atoms): 85 to 654 s each on 16 vCPUs (AMD EPYC, Intel Xeon).", "r²SCAN relaxation, 2 runs (128 atoms): 139 to 218 s each on 8 vCPUs (AMD EPYC).", "r²SCAN single point, with a search for lower electronic states, in the DFT code, 3 runs (128 to 228 atoms): 34 to 249 s each on one H200.", "r²SCAN single point, with a search for lower electronic states, in the DFT code (128 atoms): 372 s on 16 vCPUs (AMD EPYC).", "PBEsol stresses of the perfect crystal, for its lattice, in the DFT code (2 atoms): 8 s on 16 vCPUs (AMD EPYC).", "PBEsol single point, with a search for lower electronic states, in the DFT code, 2 runs (128 atoms): 143 to 162 s each on 16 vCPUs (AMD EPYC, Intel Xeon).", "RPBE stresses of the perfect crystal, for its lattice, in the DFT code (2 atoms): 8 s on 16 vCPUs (AMD EPYC).", "RPBE single point, with a search for lower electronic states, in the DFT code (128 atoms): 184 s on 16 vCPUs (Intel Xeon).", "RPBE single point, with a search for lower electronic states, in the DFT code, 3 runs (128 to 228 atoms): 27 to 86 s each on one H200.", "r²SCAN relaxation, 2 runs (228 atoms): 20 to 34 s each on one H200.", "r²SCAN relaxation, 9 runs (228 atoms): 258 to 2,200 s each on 16 vCPUs (AMD EPYC, Intel Xeon).", "r²SCAN single point, with a search for lower electronic states, in the DFT code, 7 runs (228 atoms): 66 to 314 s each on one H100.", "PBEsol single point, with a search for lower electronic states, in the DFT code, 4 runs (228 atoms): 41 to 57 s each on one H100.", "PBEsol single point, with a search for lower electronic states, in the DFT code, 2 runs (228 atoms): 28 to 55 s each on one H200.", "RPBE single point, with a search for lower electronic states, in the DFT code, 4 runs (228 atoms): 31 to 72 s each on one H100.", "r²SCAN relaxation, 10 runs (228 atoms): 22 to 44 s each on one H100."]}